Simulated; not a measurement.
{"formula": "Ni2InS3", "space_group": "Pc", "property": "Bader charges", "method": {"name": "r²SCAN, with Bader's analysis of the density", "program": "our DFT code", "known_error": "In our tests on over 100 crystals, our DFT code's and VASP's mean charges of an element differed by 0.01 e in the median, and by about 0.3 e at most, in perchlorates, where our DFT code's match a calculation with all the electrons."}, "notes": ["A Bader charge is not an oxidation state: in a salt it's usually smaller, and in an alloy it also counts how the atoms share the space.", "Our own script averages the atoms' charges, and gives any maximum of the density on a bond between two like atoms of a non-metal or metalloid to those atoms.", "Electrons between the atoms, as in an electride, count as an atom's unless the density has a maximum there.", "The remaining notes are on the crystal's structure and ground state.", "r²SCAN can give a metal moments that are too large, or that the real one lacks, and can choose the wrong order."], "caution": "The crystal's structure or ground state is in some doubt; see the notes after the results.", "values": {"mean_charges_e": {"Ni": 0.65, "In": 1.28, "S": -0.86}, "mean_basin_volumes_Å3": {"Ni": 13.1, "In": 18.4, "S": 23.6}}, "structure": {"cell": {"a": 6.529, "b": 11.343, "c": 7.596, "beta": 124.89}, "sites": [["Ni", "2a", 0, 0.0009, 0], ["Ni", "2a", 0.0555, 0.3284, 0.5359], ["Ni", "2a", 0.5147, 0.4906, 0.0112], ["Ni", "2a", 0.5219, 0.1802, 0.996], ["In", "2a", 0.0177, 0.3401, 0.0163], ["In", "2a", 0.5227, 0.1549, 0.5109], ["S", "2a", 0.2501, 0.1552, 0.6432], ["S", "2a", 0.2681, 0.153, 0.108], ["S", "2a", 0.2974, 0.4882, 0.6542], ["S", "2a", 0.7657, 0.3458, 0.615], ["S", "2a", 0.7735, 0.3355, 0.1714], ["S", "2a", 0.7883, 0.0237, 0.1446]], "relaxed_in": "r²SCAN", "starting_structure": "a calculated one from the Open Quantum Materials Database"}, "ground_state": {"method": "r²SCAN", "program": "our DFT code", "energy_above_hull_meV_per_atom": 68, "magnetic_order": "antiferromagnetic"}, "notes_on_the_results": {"notes": ["The remaining notes are on the crystal's structure and ground state.", "The crystal's relaxation began in space group Cc with 12 atoms in the primitive cell, and didn't keep that symmetry.", "The ground state's bands, in r²SCAN, touch or overlap only slightly, and that functional can close a real gap."]}, "run_times": {"this_property": ["Our DFT code, r²SCAN single point with Bader charges (48 atoms, 128 k-points, spin-polarised): 29 min on 16 vCPUs (AMD EPYC)."]}}